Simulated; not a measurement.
{"formula": "Bi4SnS7", "space_group": "Cm", "property": "band gap under pressure", "method": {"name": "r²SCAN+rVV10, from cells of slightly less and more volume with the shape and atoms relaxed, at 0 K", "program": "dft", "known_error": "In our tests of r²SCAN on nine mostly stiff crystals without moments, the gap's dE/d ln V was on average 1.0 eV from the measured one and its dE/dP 7 meV per GPa, though a soft crystal's error per GPa can be many times that."}, "notes": ["The remaining notes are on the crystal's structure and ground state.", "Without spin–orbit coupling, the gap in r²SCAN+rVV10 of a compound of Pb, Bi or Po can be far wider than the real one, as it is in PbTe and Bi₂Te₃.", "With spin–orbit coupling a gap in r²SCAN+rVV10 is usually too narrow, so it needn't be nearer the real one than the gap without."], "caution": "Some of these results are doubtful; see the notes after them.", "values": {"gap_slope_with_pressure_meV_per_GPa": null, "gap_slope_with_log_volume_eV": null, "least_direct_gap_slope_with_log_volume_eV": null, "hydrostatic_bulk_modulus_GPa": 41.7}, "structure": {"cell": {"a": 13.309, "b": 3.944, "c": 11.829, "beta": 103.16}, "sites": [["Bi", "2a", 0, 0, 0], ["Bi", "2a", 0.1171, 0, 0.4364], ["Bi", "2a", 0.3113, 0, 0.1896], ["Bi", "2a", 0.6856, 0, 0.8164], ["Sn", "2a", 0.8733, 0, 0.5639], ["S", "2a", 0.0433, 0, 0.7807], ["S", "2a", 0.2571, 0, 0.642], ["S", "2a", 0.348, 0, 0.9546], ["S", "2a", 0.5078, 0, 0.5071], ["S", "2a", 0.6591, 0, 0.0437], ["S", "2a", 0.7468, 0, 0.349], ["S", "2a", 0.9581, 0, 0.2201]], "relaxed_in": "r²SCAN+rVV10", "starting_structure": "a calculated one from the Alexandria database"}, "ground_state": {"method": "r²SCAN+rVV10", "program": "dft", "energy_above_hull_meV_per_atom": 49, "band_gap_eV": 0.53, "band_gap_with_spin_orbit_eV": 0.0, "magnetic_order": "none"}, "notes_on_the_results": {"notes": ["With 2% less and more volume (steps of 0.02 in ln V), and the shape and atoms relaxed, the pressure changes by +0.95 and −0.72 GPa, which is a bulk modulus of 41.7 GPa. Each 1% of volume changes a by 0.53%, b by 0.17% and c by 0.23%, and the angles too.", "The r²SCAN+rVV10 gap changes by −5 meV when squeezed and by −5 meV when stretched. Those make no single slope. The squeezed side alone gives a dE/d ln V of 0.23 eV and the stretched side −0.25, and neither counts as a result.", "The least direct gap changes by +11 meV when squeezed and by −25 meV when stretched. Those make no single slope. The squeezed side alone gives a dE/d ln V of −0.54 eV and the stretched side −1.27, and neither counts as a result.", "Spin–orbit coupling closes the gap in r²SCAN+rVV10, so these values, which leave it out, may be far off.", "The remaining notes are on the crystal's structure and ground state.", "Another structure of this formula, one built by analogy with a form of SnSb₄S₇, in space group P2_1/m, lies 23 meV per atom below the crystal.", "Spin–orbit coupling takes the ground state's density of states at the Fermi level from 0.00 to 0.04 per eV per atom."]}, "run_times": {"this_property": ["r²SCAN+rVV10 relaxation in a fixed cell, 9 runs (12 atoms, 150 k-points): from 25 s (5 steps) to 56 s (7 steps) on 16 vCPUs (Intel Xeon), summing to 6.1 min.", "r²SCAN+rVV10 single point with band energies, 3 runs (12 atoms, 80 k-points): from 8 s (bands at 43 k-points) to 9 s (bands at 57 k-points) on 16 vCPUs (Intel Xeon), summing to 26 s.", "Together these used 1.7 vCPU-hours."]}}